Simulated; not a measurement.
{"formula": "Na2BaUF8", "space_group": "P1", "property": "electric field gradients and quadrupole couplings", "method": {"name": "r²SCAN+U (U = 1 eV on uranium)", "program": "dft", "known_error": "In our tests on 74 crystals, none a known magnet or with a U, 83 quadrupole couplings lay typically 10% from the measured ones, but small ones can be far off, and in four salts with nearly degenerate d orbitals Fe's Mössbauer splittings were mostly 1.6 to 3 times too large."}, "notes": ["The gradients are for atoms at rest. Vzz is the tensor's principal value of largest size. A coupling is the size of eQVzz/h, for the isotope's tabulated quadrupole moment Q (Stone, IAEA, INDC(NDS)-0833, 2021). A site's number counts its element's sites in the structure's order.", "Spin–orbit coupling is left out, which can move the gradients at and beside U. In our tests it moved some heavy elements' by next to nothing, and Bi's in Bi₂Se₃ by over half.", "The gradients are those of the magnetic state, whose order, uneven filling of the orbitals or slight distortion can give a site a gradient or an asymmetry that the structure's symmetry forbids. Where it makes a site's atoms differ, the largest is given. An NQR line leaves out the hyperfine field of that order, which would split it.", "The remaining notes are on the crystal's structure and ground state.", "The ground state's moments on uranium are the spins alone, without the orbital moments that spin–orbit coupling brings. The real moments on uranium, and their order, may be quite different, or they may vanish.", "In our tests on UO₂, CeO₂ and CeF₃, the gap in r²SCAN+U was about 1 to 3 eV too narrow (against the measured gaps in Chen and Kaltsoyannis, J. Phys. Chem. C 126, 11426, 2022; Lukens et al., Chemical Science, 2023; and Itoh et al., Journal of Luminescence, 2009).", "With spin–orbit coupling a gap in r²SCAN+U is usually too narrow, so it needn't be nearer the real one than the gap without.", "r²SCAN+U can choose the wrong magnetic order, or give one to a crystal that really has none."], "caution": "Some of these results are doubtful; see the notes after them.", "structure": {"cell": {"a": 5.619, "b": 5.837, "c": 6.994, "alpha": 111.88, "beta": 110.1, "gamma": 97.14}, "sites": [["Na", "1a", 0, 0, 0], ["Na", "1a", 0.3185, 0.8194, 0.6431], ["Ba", "1a", 0.5354, 0.5371, 0.0808], ["U", "1a", 0.7787, 0.2776, 0.5594], ["F", "1a", 0.1202, 0.1357, 0.7405], ["F", "1a", 0.1283, 0.6437, 0.851], ["F", "1a", 0.4138, 0.2509, 0.2611], ["F", "1a", 0.4805, 0.8939, 0.4169], ["F", "1a", 0.6106, 0.5906, 0.7342], ["F", "1a", 0.7203, 0.2029, 0.854], ["F", "1a", 0.8535, 0.0087, 0.2706], ["F", "1a", 0.9237, 0.5268, 0.418]], "relaxed_in": "r²SCAN+U (U = 1 eV on uranium)", "starting_structure": "a calculated one from the Alexandria database"}, "values": {"sites": {"Na1": {"Vzz_1e21_V_per_m2": 0.51, "asymmetry": 0.89, "Vzz_axis": "at 50° to its shortest bond (to F)", "isotope": "23Na", "quadrupole_coupling_size_MHz": 1.27, "highest_NQR_line_MHz": 0.716}, "Na2": {"Vzz_1e21_V_per_m2": 0.93, "asymmetry": 0.79, "Vzz_axis": "at 55° to its shortest bond (to F)", "isotope": "23Na", "quadrupole_coupling_size_MHz": 2.34, "highest_NQR_line_MHz": 1.29}, "Ba": {"Vzz_1e21_V_per_m2": 8.05, "asymmetry": 0.41, "isotope": "137Ba", "quadrupole_coupling_size_MHz": 45.9, "highest_NQR_line_MHz": 23.6}, "U": {"Vzz_1e21_V_per_m2": null}, "F1": {"Vzz_1e21_V_per_m2": 3.08, "asymmetry": 0.35}, "F2": {"Vzz_1e21_V_per_m2": 3.18, "asymmetry": 0.44}, "F3": {"Vzz_1e21_V_per_m2": 3.88, "asymmetry": 0.12}, "F4": {"Vzz_1e21_V_per_m2": 3.37, "asymmetry": 0.49}, "F5": {"Vzz_1e21_V_per_m2": 3.38, "asymmetry": 0.29}, "F6": {"Vzz_1e21_V_per_m2": 3.31, "asymmetry": 0.22}, "F7": {"Vzz_1e21_V_per_m2": 3.72, "asymmetry": 0.19}, "F8": {"Vzz_1e21_V_per_m2": 3.2, "asymmetry": 0.5}}}, "ground_state": {"method": "r²SCAN+U", "program": "dft", "energy_above_hull_meV_per_atom": 21, "magnetic_order": "ferromagnetic", "kind_of_order_is_decided_in_this_method": false}, "notes_on_the_results": {"notes": ["In 10²¹ V/m², Vzz comes out as +21.9 (asymmetry 0.54) at U. That isn't given as a value, since the f shell may be partly filled, and this calculation can't be relied on for which of its orbitals are filled.", "Where the asymmetry is near 1, Vzz's sign and axis say little.", "The remaining notes are on the crystal's structure and ground state.", "The crystal's relaxation moved far from the starting structure.", "The crystal's structure is within 0.1 Å of space group C2.", "The crystal's relaxation began in space group I-4 with 12 atoms in the primitive cell, and didn't keep that symmetry.", "The magnetic order is undecided, since the lowest states are too close to rank with confidence.", "The electrons with a U may settle in several states, and this is the lowest that a search found in this cell. An order of f orbitals can distort a crystal far more here than it really does."]}, "run_times": {"this_property": ["r²SCAN+U single point with electric field gradients (12 atoms, 240 k-points, spin-polarised): 56 s on 16 vCPUs (Intel Xeon)."]}}